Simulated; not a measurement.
{"formula": "Y2S3", "space_group": "Pnma", "property": "Seebeck coefficient against doping and temperature", "of": {"carriers": "holes"}, "method": {"name": "Boltzmann equation at a constant relaxation time, on r²SCAN's bands with spin–orbit coupling", "program": "The DFT code and BoltzTraP2 26.3.1", "known_error": "In our tests on 18 doped crystals with gaps under 1 eV in r²SCAN, it missed 76 measured coefficients by 24 μV/K in the median, and nine in ten by under 100. Our checks add no k-points between the lines that a note describes, so a value can occasionally be off by several times what they show, above all where many bands cross near an edge, as in a supercell."}, "notes": ["Each mass is that of one parabolic band with as many holes and the same conductivity or Seebeck coefficient. Those are of the holes alone, and count the undoped crystal's own among them.", "The values without an axis are for grains of all orientations side by side.", "While one sign of carrier conducts, the coefficient depends on how the relaxation time changes with energy, and not on its length. The second set of values has scattering in proportion to the density of states, which in doped crystals missed measurements by more, nearly always falling short, and sometimes had the wrong sign.", "Doping only moves the Fermi level in the static crystal's bands, which is crude at 10²¹ per cm³. Phonon drag and polarons are left out, and whether the crystal can be so doped or so heated isn't calculated.", "The remaining notes are on the crystal's structure and ground state.", "A real form can lie above another if it is made at high pressure or temperature. DFT can also misrank two forms, as r²SCAN puts rutile above anatase, and hcp Co above bcc."], "caution": "Some of these results are doubtful; see the notes after them.", "values": {"net_doping_per_cm3": [1e+18, 1e+19, 1e+20, 1e+21], "seebeck_coefficient_microvolt_per_K": {"300 K": [474, 282, 130, 32], "600 K": [598, 401, 218, 72], "900 K": [560, 467, 276, 112]}, "seebeck_coefficient_with_scattering_by_density_of_states_microvolt_per_K": {"300 K": [402, 209, 53, -8], "600 K": [506, 310, 129, 9], "900 K": [270, 373, 187, 36]}, "seebeck_coefficient_by_axis_microvolt_per_K": {"a": {"300 K": [485, 293, 147, 28], "600 K": [611, 414, 228, 58], "900 K": [582, 465, 271, 86]}, "b": {"300 K": [498, 306, 151, 60], "600 K": [638, 442, 258, 121], "900 K": [539, 523, 333, 172]}, "c": {"300 K": [462, 269, 112, 15], "600 K": [573, 376, 192, 45], "900 K": [555, 436, 245, 78]}}, "conductivity_over_relaxation_time_1e18_per_ohm_m_s": {"300 K": [0.035, 0.34, 2.9, 18], "600 K": [0.026, 0.26, 2.4, 15], "900 K": [0.022, 0.2, 1.9, 13]}, "conductivity_over_relaxation_time_by_axis_1e18_per_ohm_m_s": {"a": {"300 K": [0.031, 0.3, 2.8, 21], "600 K": [0.026, 0.26, 2.5, 17], "900 K": [0.022, 0.2, 1.9, 13]}, "b": {"300 K": [0.015, 0.15, 1.5, 14], "600 K": [0.015, 0.15, 1.4, 13], "900 K": [0.016, 0.14, 1.4, 13]}, "c": {"300 K": [0.059, 0.57, 4.4, 18], "600 K": [0.038, 0.37, 3.2, 16], "900 K": [0.027, 0.25, 2.3, 13]}}, "undoped_seebeck_coefficient_microvolt_per_K": {"600 K": -327, "900 K": -294}, "undoped_seebeck_coefficient_with_scattering_by_density_of_states_microvolt_per_K": {"600 K": -689, "900 K": -528}, "undoped_seebeck_coefficient_by_axis_microvolt_per_K": {"a": {"600 K": -213, "900 K": -207}, "b": {"600 K": -621, "900 K": -433}, "c": {"600 K": -140, "900 K": -215}}, "undoped_conductivity_over_relaxation_time_1e18_per_ohm_m_s": {"600 K": 0.00027, "900 K": 0.012}, "undoped_conductivity_over_relaxation_time_by_axis_1e18_per_ohm_m_s": {"a": {"600 K": 0.00023, "900 K": 0.01}, "b": {"600 K": 0.00028, "900 K": 0.014}, "c": {"600 K": 0.0003, "900 K": 0.013}}, "undoped_carriers_of_each_sign_per_cm3": {"600 K": 3300000000000000.0, "900 K": 1.7e+17}, "fermi_level_below_the_valence_band_top_eV": {"300 K": [-0.08, -0.01, 0.07, 0.24], "600 K": [-0.23, -0.11, 0.03, 0.22], "900 K": [-0.41, -0.23, -0.04, 0.19]}, "conductivity_mass_in_electron_masses": {"300 K": [0.8, 0.82, 0.97, 1.6], "600 K": [1.1, 1.1, 1.2, 1.9], "900 K": [1.4, 1.4, 1.5, 2.2]}, "seebeck_mass_in_electron_masses": {"300 K": [0.86, 0.88, 1.1, 1.1], "600 K": [1.1, 1.1, 1.2, 1.2], "900 K": [1.3, 1.3, 1.3, 1.4]}, "highest_power_factor_over_relaxation_time_1e10_W_per_m_K2_s": {"300 K": 5.6, "600 K": 13, "900 K": 19}, "doping_at_that_power_factor_per_cm3": {"300 K": 3e+20, "600 K": 3e+20, "900 K": 4e+20}, "seebeck_coefficient_at_that_power_factor_microvolt_per_K": {"300 K": 91, "600 K": 153, "900 K": 169}, "with_a_coefficient_of_at_least_100_microvolt_per_K": {"highest_power_factor_over_relaxation_time_1e10_W_per_m_K2_s": {"300 K": 5.5}, "doping_at_that_power_factor_per_cm3": {"300 K": 2e+20}, "seebeck_coefficient_at_that_power_factor_microvolt_per_K": {"300 K": 101}}, "gap_of_these_bands_eV": 0.98}, "structure": {"cell": {"a": 10.638, "b": 3.872, "c": 10.512}, "sites": [["Y", "4c", 0.0099, 0.25, 0.1869], ["Y", "4c", 0.1916, 0.25, 0.5046], ["S", "4c", 0.1188, 0.25, 0.9445], ["S", "4c", 0.273, 0.25, 0.1949], ["S", "4c", 0.4535, 0.25, 0.8729]], "relaxed_in": "r²SCAN", "starting_structure": "a calculated one from the Materials Project"}, "ground_state": {"method": "r²SCAN", "program": "dft", "energy_above_hull_meV_per_atom": 17, "magnetic_order": "none"}, "notes_on_the_results": {"notes": ["The undoped crystal's own electrons and holes change the coefficient by 10 μV/K or more up to 10¹⁸ per cm³ at 900 K, and the second set's often at heavier doping and lower temperature too. Those values hang on the gap, and on giving electrons and holes the same relaxation time. r²SCAN usually makes a gap too narrow. HSE06 gives these bands a gap of 1.44 eV.", "The bands have a gap of 0.98 eV, against a gap of 0.99 eV without spin–orbit coupling.", "Within 0.3 eV of their top, the valence bands have maxima at Γ (one valley).", "The sums count the calculated bands' states within 1.2 eV of the band edges, with BoltzTraP2's limit on the Fermi function's argument (fd._FD_XMAX) set to 60. For the second set, our script finds the mean squared velocity at each energy in bins of 0.005 meV, on up to eight randomly shifted k-meshes.", "BoltzTraP2 interpolated the bands from 215 k-points that symmetry leaves distinct, and misses further points near the edges by about 1 meV. The crystal's lattice planes lie up to 10.6 Å apart, so each k-point near a band edge was put on a line of 12 across the zone, at right angles to those planes. As a check, the sums were repeated with lines of half as many, and with a Fourier series that is smoother from one line to the next, each time with other random shifts. That changes the given tables of Seebeck coefficients and conductivities by 5% or less, with a coefficient's size taken as at least 86 μV/K and at most 500.", "The undoped values hang on the gap, and the coefficient above all on the assumption that electrons and holes have the same relaxation time. At 600 K they hold only for a perfect crystal, since a real one's defects can outnumber so few carriers. At 300 K so few carriers cross the gap that they aren't given.", "The highest power factor is sought among the dopings of 10¹⁷ to 10²¹ per cm³ that give the coefficient the carriers' own sign, and leave the Fermi level within 0.5 eV of the gap. At 300 K its coefficient is under 100 μV/K in size, so the carriers' own conduction of heat would leave a poor thermoelectric.", "The remaining notes are on the crystal's structure and ground state.", "The crystal lies 17 meV per atom above another structure of this formula, one built by analogy with a form of Tm₂S₃, in space group Ia-3.", "Another structure of this formula, a measured one (COD 4030479) in space group P2_1/m, lies 7 meV per atom below the crystal.", "At its size, the gap in r²SCAN is typically 20 to 40% too narrow, by our tests, and can be under half the real one."]}, "run_times": {"this_property": ["r²SCAN+SOC single point with band energies, 3 runs (20 atoms, 40 k-points): from 25 s (bands at 24 k-points) to 51 s (bands at 65 k-points) on 16 vCPUs (AMD EPYC), summing to 1.8 min.", "r²SCAN+SOC single point with band energies (20 atoms, 40 k-points, bands at 119 k-points): 76 s on 16 vCPUs (Intel Xeon).", "BoltzTraP2, band interpolation and Boltzmann transport, 3 runs (20 atoms, 16 bands): from 9 s (162 irreducible k-points) to 12 s (215 irreducible k-points) on 4 vCPUs (AMD EPYC), summing to 30 s.", "BoltzTraP2, band interpolation and search for valleys (20 atoms, 16 bands, 102 irreducible k-points): 2 s on 4 vCPUs (Intel Xeon).", "Together these used 51 vCPU-minutes."]}}